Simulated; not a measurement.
{"formula": "La3FeAlS7", "space_group": "P6_3", "property": "infrared spectrum", "method": {"name": "r²SCAN, from the harmonic vibrations at Γ and the Born charges, with those charges from Berry phases, and with the electronic permittivity in HSE06", "program": "dft", "known_error": "In our tests of r²SCAN on 200 measured infrared and Raman lines of 41 crystals, half of the frequencies were within 1.6% and nine in ten within 7%, soft ones worst, but no intensity was compared with a measurement; none of those tests was on a magnet."}, "notes": ["By symmetry, the optical modes are 12E2, seen in Raman spectra alone; 11A + 11E1, seen in both Raman and infrared spectra; and 12B, seen in neither.", "Only a few kinds of bond are examined in naming a mode's motion, so it may also stretch others.", "The magnetic order has less symmetry than the atoms, and the modes are averaged over its domains, so any splitting that it causes is left out.", "The lines are at their harmonic, transverse frequencies. Stability away from Γ wasn't calculated. Intensities are areas, averaged over directions and for a mole of the formula as it's written. A relative one has the largest as 100, and is null where symmetry forbids the line. Brackets give the direction of the field that is absorbed. Only the main shares of the kinetic energy are given.", "The remaining notes are on the crystal's structure and ground state.", "r²SCAN can choose the wrong magnetic order, or give one to a crystal that really has none."], "caution": "Some of these results are doubtful; see the notes after them.", "structure": {"cell": {"a": 10.193, "c": 6.088}, "sites": [["La", "6c", 0.1406, 0.3738, 0], ["Fe", "2a", 0, 0, 0.2927], ["Al", "2b", "1/3", "2/3", 0.4209], ["S", "2b", "1/3", "2/3", 0.7849], ["S", "6c", 0.0871, 0.2284, 0.5481], ["S", "6c", 0.1014, 0.5815, 0.2764]], "relaxed_in": "r²SCAN", "starting_structure": "a calculated one from the Materials Project"}, "values": {"infrared_active_lines": 22, "strongest_line_cm-1": 258, "its_intensity_km_per_mol": 998, "total_intensity_km_per_mol": 6216, "highest_polar_longitudinal_frequency_cm-1": 495, "lines": [{"frequency_cm-1": 52, "symmetry": "A (∥ c)", "relative_intensity": 2, "raman_active": true, "kinetic_energy": "La 79%, S 17%"}, {"frequency_cm-1": 71, "symmetry": "E2", "relative_intensity": null, "raman_active": true, "kinetic_energy": "La 88%"}, {"frequency_cm-1": 73, "symmetry": "E1 (⊥ c)", "relative_intensity": 1, "raman_active": true, "kinetic_energy": "La 91%"}, {"frequency_cm-1": 78, "symmetry": "A (∥ c)", "relative_intensity": 7, "raman_active": true, "kinetic_energy": "Fe 47%, S 30%, La 22%"}, {"frequency_cm-1": 82, "symmetry": "B", "relative_intensity": null, "raman_active": false, "kinetic_energy": "La 88%"}, {"frequency_cm-1": 82, "symmetry": "E2", "relative_intensity": null, "raman_active": true, "kinetic_energy": "La 78%"}, {"frequency_cm-1": 89, "symmetry": "B", "relative_intensity": null, "raman_active": false, "kinetic_energy": "La 82%"}, {"frequency_cm-1": 95, "symmetry": "E1 (⊥ c)", "relative_intensity": 0, "raman_active": true, "kinetic_energy": "La 65%, Fe 25%"}, {"frequency_cm-1": 105, "symmetry": "E2", "relative_intensity": null, "raman_active": true, "kinetic_energy": "La 82%"}, {"frequency_cm-1": 115, "symmetry": "E2", "relative_intensity": null, "raman_active": true, "kinetic_energy": "Fe 85%", "motion": "stretches Fe–S"}, {"frequency_cm-1": 119, "symmetry": "E1 (⊥ c)", "relative_intensity": 5, "raman_active": true, "kinetic_energy": "S 52%, La 23%, Fe 21%"}, {"frequency_cm-1": 137, "symmetry": "B", "relative_intensity": null, "raman_active": false, "kinetic_energy": "La 92%"}, {"frequency_cm-1": 139, "symmetry": "E1 (⊥ c)", "relative_intensity": 46, "raman_active": true, "kinetic_energy": "S 64%, La 16%"}, {"frequency_cm-1": 146, "symmetry": "A (∥ c)", "relative_intensity": 93, "raman_active": true, "kinetic_energy": "S 53%, Fe 40%", "motion": "stretches Fe–S"}, {"frequency_cm-1": 147, "symmetry": "E2", "relative_intensity": null, "raman_active": true, "kinetic_energy": "S 57%, Al 26%, La 16%", "motion": "shifts AlS₄ groups"}, {"frequency_cm-1": 153, "symmetry": "E1 (⊥ c)", "relative_intensity": 67, "raman_active": true, "kinetic_energy": "S 62%, La 26%"}, {"frequency_cm-1": 154, "symmetry": "A (∥ c)", "relative_intensity": 17, "raman_active": true, "kinetic_energy": "S 65%, La 25%", "motion": "shifts AlS₄ groups"}, {"frequency_cm-1": 169, "symmetry": "E2", "relative_intensity": null, "raman_active": true, "kinetic_energy": "S 93%", "motion": "stretches Fe–S"}, {"frequency_cm-1": 171, "symmetry": "A (∥ c)", "relative_intensity": 9, "raman_active": true, "kinetic_energy": "La 89%"}, {"frequency_cm-1": 172, "symmetry": "B", "relative_intensity": null, "raman_active": false, "kinetic_energy": "Fe 65%, S 28%"}, {"frequency_cm-1": 179, "symmetry": "B", "relative_intensity": null, "raman_active": false, "kinetic_energy": "S 83%", "motion": "turns AlS₄ groups"}, {"frequency_cm-1": 189, "symmetry": "E2", "relative_intensity": null, "raman_active": true, "kinetic_energy": "S 88%", "motion": "turns AlS₄ groups"}, {"frequency_cm-1": 191, "symmetry": "E1 (⊥ c)", "relative_intensity": 81, "raman_active": true, "kinetic_energy": "S 67%, Fe 23%", "motion": "stretches Fe–S"}, {"frequency_cm-1": 192, "symmetry": "B", "relative_intensity": null, "raman_active": false, "kinetic_energy": "S 62%, La 17%, Al 16%"}, {"frequency_cm-1": 197, "symmetry": "A (∥ c)", "relative_intensity": 1, "raman_active": true, "kinetic_energy": "S 86%", "motion": "turns AlS₄ groups"}, {"frequency_cm-1": 202, "symmetry": "E1 (⊥ c)", "relative_intensity": 26, "raman_active": true, "kinetic_energy": "S 91%"}, {"frequency_cm-1": 213, "symmetry": "E2", "relative_intensity": null, "raman_active": true, "kinetic_energy": "S 97%"}, {"frequency_cm-1": 219, "symmetry": "E2", "relative_intensity": null, "raman_active": true, "kinetic_energy": "S 93%"}, {"frequency_cm-1": 222, "symmetry": "A (∥ c)", "relative_intensity": 0, "raman_active": true, "kinetic_energy": "S 93%"}, {"frequency_cm-1": 222, "symmetry": "E1 (⊥ c)", "relative_intensity": 4, "raman_active": true, "kinetic_energy": "S 92%", "motion": "bends AlS₄ groups"}, {"frequency_cm-1": 241, "symmetry": "B", "relative_intensity": null, "raman_active": false, "kinetic_energy": "S 86%", "motion": "stretches Fe–S"}, {"frequency_cm-1": 248, "symmetry": "B", "relative_intensity": null, "raman_active": false, "kinetic_energy": "S 96%"}, {"frequency_cm-1": 254, "symmetry": "E2", "relative_intensity": null, "raman_active": true, "kinetic_energy": "S 93%", "motion": "bends AlS₄ groups"}, {"frequency_cm-1": 257, "symmetry": "B", "relative_intensity": null, "raman_active": false, "kinetic_energy": "S 97%"}, {"frequency_cm-1": 258, "symmetry": "E1 (⊥ c)", "relative_intensity": 100, "raman_active": true, "kinetic_energy": "S 91%"}, {"frequency_cm-1": 259, "symmetry": "A (∥ c)", "relative_intensity": 7, "raman_active": true, "kinetic_energy": "S 88%", "motion": "bends AlS₄ groups"}, {"frequency_cm-1": 272, "symmetry": "A (∥ c)", "relative_intensity": 16, "raman_active": true, "kinetic_energy": "S 91%"}, {"frequency_cm-1": 279, "symmetry": "E2", "relative_intensity": null, "raman_active": true, "kinetic_energy": "S 97%"}, {"frequency_cm-1": 281, "symmetry": "B", "relative_intensity": null, "raman_active": false, "kinetic_energy": "S 88%", "motion": "bends AlS₄ groups"}, {"frequency_cm-1": 293, "symmetry": "E1 (⊥ c)", "relative_intensity": 0, "raman_active": true, "kinetic_energy": "S 93%"}, {"frequency_cm-1": 353, "symmetry": "A (∥ c)", "relative_intensity": 2, "raman_active": true, "kinetic_energy": "S 99%", "motion": "stretches Al–S symmetrically"}, {"frequency_cm-1": 354, "symmetry": "B", "relative_intensity": null, "raman_active": false, "kinetic_energy": "S 99%", "motion": "stretches Al–S symmetrically"}, {"frequency_cm-1": 425, "symmetry": "E1 (⊥ c)", "relative_intensity": 85, "raman_active": true, "kinetic_energy": "Al 59%, S 40%", "motion": "stretches Al–S antisymmetrically"}, {"frequency_cm-1": 441, "symmetry": "E2", "relative_intensity": null, "raman_active": true, "kinetic_energy": "Al 59%, S 40%", "motion": "stretches Al–S antisymmetrically"}, {"frequency_cm-1": 474, "symmetry": "A (∥ c)", "relative_intensity": 52, "raman_active": true, "kinetic_energy": "Al 61%, S 39%", "motion": "stretches Al–S antisymmetrically"}, {"frequency_cm-1": 479, "symmetry": "B", "relative_intensity": null, "raman_active": false, "kinetic_energy": "Al 62%, S 38%", "motion": "stretches Al–S antisymmetrically"}]}, "ground_state": {"method": "r²SCAN", "program": "dft", "energy_above_hull_meV_per_atom": 0, "magnetic_order": "antiferromagnetic", "kind_of_order_is_decided_in_this_method": false}, "notes_on_the_results": {"notes": ["The field's k-mesh was a little too coarse. So HSE06's response is corrected by half of the change that PBEsol+U shows from that mesh to a converged one, since HSE06's electronic permittivity changed by about that share in our tests. Uncorrected, the mean electronic permittivity is 6.06. In our tests HSE06's electronic permittivity was 5% below the measured one in MnO, and 7 to 25% below PBEsol+U's in four oxides.", "The second strongest line, at 146 cm⁻¹, is 93% as strong as the strongest, so a small error could make them change places.", "The Born charges, as means over directions and each element's atoms, are 4.30 for La, 1.92 for Fe, 2.58 for Al and −2.48 for S. A line's dipole needn't follow from the mean Born charges, since their principal values run from 3.30 to 5.60 for La, from 1.53 to 2.70 for Fe and from −3.15 to −1.87 for S.", "The remaining notes are on the crystal's structure and ground state.", "The magnetic order is undecided, since the states that were compared may fill their orbitals differently.", "A distortion to a lower symmetry strains the crystal by up to 0.6% and shifts atoms by up to 0.04 Å, which is averaged out in the structure that is given.", "Without a U, the gap in r²SCAN of a compound with moments on an open d shell can be several times too narrow."]}, "run_times": {"this_property": ["r²SCAN finite-difference Γ-point phonons with their ground state (24 atoms, 45 k-points, spin-polarised): 2.2 h on 16 vCPUs (AMD EPYC).", "r²SCAN single point with Berry-phase polarisation, 73 runs (24 atoms, 96 k-points, spin-polarised): 4.7 to 9.2 min each on 16 vCPUs (AMD EPYC), summing to 7.5 h.", "HSE06 single point (24 atoms, 16 k-points, spin-polarised): 3.9 min on 16 vCPUs (AMD EPYC).", "HSE06 DFPT permittivity and Born charges with their ground state (24 atoms, 16 k-points, spin-polarised): 2.7 h on 32 vCPUs (AMD EPYC).", "PBEsol+U single point, 4 runs (spin-polarised): from 59 s (48 atoms, 12 k-points) to 2.6 min (48 atoms, 40 k-points) on 16 vCPUs (AMD EPYC), summing to 6.1 min.", "PBEsol+U search for the lowest filling of the orbitals (48 atoms, 4 k-points, spin-polarised, light settings): 5.9 min on 4 vCPUs (AMD EPYC).", "PBEsol+U single point with band energies, 2 runs (24 atoms, 80 k-points, spin-polarised): 95 s (bands at 53 k-points) and 1.8 min (bands at 68 k-points) on 16 vCPUs (AMD EPYC).", "PBEsol+U DFPT permittivity and Born charges with their ground state (24 atoms, 16 k-points, spin-polarised): 6.5 min on 16 vCPUs (AMD EPYC).", "PBEsol+U DFPT permittivity and Born charges with their ground state (24 atoms, 32 k-points, 256-point k-mesh for the field's response in a reduced basis, spin-polarised): 12 min on 32 vCPUs (Intel Xeon).", "Together these used 251 vCPU-hours."]}}